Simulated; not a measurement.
{"formula": "Sr3ZnRhO6", "space_group": "R-3c", "property": "core-level binding energy in X-ray photoemission", "of": {"line": "Sr 3d5/2"}, "method": {"name": "HSE06 without the valence electrons' spin–orbit coupling, with a core electron taken out of one atom in a supercell of 88 atoms, and the valence electrons relaxed (ΔSCF)", "program": "dft", "known_error": "In our tests without moments, this calculation in HSE06 put 15 measured lines of elements past Ti too low by 0.4 to 2.8 eV, so only differences between one element's crystals should be set against measurements."}, "notes": ["The spins were started in the crystal's ferromagnetic order.", "Counted from the valence band's top, an energy tells as much of that top as of the atom's charge, and a spectrum that is counted from the Fermi level would lie higher.", "The energies are the calculation's own, with no measured line to set their scale. In the supercell, the DFT code's search for a lower state of the electrons was off. Satellites, vibrations and surfaces are left out.", "The remaining notes are on the crystal's structure and ground state.", "r²SCAN can choose the wrong magnetic order, or give one to a crystal that really has none."], "caution": "Some of these results are doubtful; see the notes after them.", "values": {"binding_energy_from_the_valence_band_top_eV": null, "counted_from": "the valence band's top"}, "structure": {"cell": {"a": 9.607, "c": 11.13}, "sites": [["Sr", "18e", 0.3649, 0, 0.25], ["Zn", "6a", 0, 0, 0.25], ["Rh", "6b", 0, 0, 0], ["O", "36f", 0.0202, 0.1726, 0.3877]], "relaxed_in": "r²SCAN", "starting_structure": "a measured one from the Crystallography Open Database"}, "ground_state": {"method": "r²SCAN", "program": "dft", "energy_above_hull_meV_per_atom": 0, "magnetic_order": "ferromagnetic"}, "notes_on_the_results": {"notes": ["The hole leaves the supercell charged, and the permittivity with which that is corrected for couldn't be calculated. So the energies are too low, by up to about 1.5 eV in a supercell of the usual size, and aren't counted as this crystal's values. The range over the sites needs no such correction.", "These are the figures that aren't counted. Sr 129.82 eV. The same calculation in plain r²SCAN gives 132.08 eV. Part of that difference is the core's own, and alike in all of the element's crystals.", "The remaining notes are on the crystal's structure and ground state.", "A distortion to a lower symmetry strains the crystal by up to 1.5% and shifts atoms by up to 0.09 Å, which is averaged out in the structure that is given.", "Without a U, the gap in r²SCAN of a compound with moments on an open d shell can be several times too narrow.", "The ground state leaves out spin–orbit coupling, which is strong on Rh, and can change or remove the moments, and with them the order and any gap."]}, "run_times": {"this_property": ["HSE06 single point (44 atoms, 16 k-points, spin-polarised): 3.2 min on 16 vCPUs (AMD EPYC).", "HSE06 ΔSCF core-level binding energy from a ground state and a core-hole run (88 atoms, 8 k-points, spin-polarised): 2.0 h on 32 vCPUs (Intel Xeon).", "r²SCAN single point (44 atoms, 16 k-points, spin-polarised): 23 s on 16 vCPUs (AMD EPYC).", "r²SCAN ΔSCF core-level binding energy from a ground state and a core-hole run (88 atoms, 8 k-points, spin-polarised): 7.0 min on 16 vCPUs (AMD EPYC).", "Together these used 67 vCPU-hours."]}}